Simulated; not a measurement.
{"formula": "La5Ni2As", "space_group": "I4/mcm", "property": "electric field gradients and quadrupole couplings", "method": {"name": "r²SCAN", "program": "our DFT code", "known_error": "In our tests on 74 crystals, 83 quadrupole couplings of various elements lay typically 10% from the measured ones, and within 25% four times in five, though small ones can be far off."}, "notes": ["The gradients are for atoms at rest. Vzz is the tensor's principal value of largest size. A coupling is the size of eQVzz/h, for the isotope's tabulated quadrupole moment Q (Stone, IAEA, INDC(NDS)-0833, 2021). A site's number counts its element's sites in the structure's order.", "The gradient at Ni is less sure than the known error says. In our repeats of gradients over 0.3 × 10²¹ V/m² that passed our other checks, our DFT code's and VASP's sizes differed by over a quarter at 17 of 48 sites of Ni and 12 of 44 of Ir, against 4% of all others."], "caution": "Some of these results are doubtful; see the notes after them.", "values": {"sites": {"La1": {"Vzz_1e21_V_per_m2": -3.17, "asymmetry": 0.0, "isotope": "139La", "quadrupole_coupling_size_MHz": 15.8, "highest_NQR_line_MHz": 3.38}, "La2": {"Vzz_1e21_V_per_m2": 8.47, "asymmetry": 0.07, "isotope": "139La", "quadrupole_coupling_size_MHz": 42.2, "highest_NQR_line_MHz": 9.04}, "Ni": {"Vzz_1e21_V_per_m2": -3.87, "asymmetry": 0.05, "isotope": "61Ni", "quadrupole_coupling_size_MHz": 15.1, "highest_NQR_line_MHz": 7.58}, "As": {"Vzz_1e21_V_per_m2": -3.38, "asymmetry": 0.0, "Vzz_axis": "along c (towards a neighbouring La)", "isotope": "75As", "quadrupole_coupling_size_MHz": 25.4, "highest_NQR_line_MHz": 12.7}}}, "structure": {"cell": {"a": 8.076, "c": 13.015}, "sites": [["La", "4c", 0, 0, 0], ["La", "16l", 0.1597, 0.6597, 0.1406], ["Ni", "8h", 0.3757, 0.8757, 0], ["As", "4a", 0, 0, 0.25]], "relaxed_in": "r²SCAN", "starting_structure": "a guess, made by putting other elements into a structure that a learned potential had relaxed, and scaling its cell"}, "ground_state": {"method": "r²SCAN", "program": "our DFT code", "energy_above_hull_meV_per_atom": 75, "magnetic_order": "none"}, "notes_on_the_results": {"notes": ["By Löwdin's projections, As's p orbital along the axis of Vzz holds 1.31 electrons, and the two across it 1.28 each on average. These counts move charge from anions to cations, so they compare only between sites with like neighbours, and to about 0.03 electron. In our tests an imbalance of under 0.2 electron followed the gradient poorly.", "At La1, La2 and Ni, a coarser mesh of k-points may change the gradient by up to a quarter, or by 0.04 × 10²¹ V/m² where it is small."]}, "run_times": {"this_property": ["Our DFT code, r²SCAN single point with electric field gradients (16 atoms, 432 k-points): 13 s on 16 vCPUs (AMD EPYC).", "Our DFT code, r²SCAN single point with electric field gradients (16 atoms, 200 k-points): 51 s on 4 vCPUs (Intel Xeon).", "Our DFT code, r²SCAN single point (16 atoms, 200 k-points): 1.8 min on 4 vCPUs (Intel Xeon).", "Together these used 14 vCPU-minutes."]}}